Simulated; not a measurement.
{"formula": "RbAgPdF5", "space_group": "Imma", "property": "magnetic ordering temperature, exchange couplings and magnons", "method": {"name": "r²SCAN linear response, with a classical Monte Carlo", "program": "The DFT code and UppASD 6.0.2", "known_error": "Our tests had too few crystals with such spins to give its error, but a weak ferromagnet's temperature can be over ten times too high."}, "notes": ["These values belong to the calculated collinear order, which may well not be the real one, and another order would have others.", "The spins are turned slightly, with all the electrons free to relax, and the energy is mapped on E = −Σ J e·e over pairs of unit vectors, so a positive J favours parallel spins.", "The response is on a k-mesh of 384 points, with 172 empty bands and a smearing of 0.1 eV.", "The model leaves out anisotropy, which can hold a collinear order against a small gain.", "The Curie–Weiss temperature is much rougher than an ordering temperature, and can have the wrong sign where couplings compete.", "A coupling's neighbours are the number of such pairs that an atom of its first site has, on average.", "An element's sites are numbered as they come in the structure.", "The remaining notes are on the crystal's structure and ground state.", "Without a U, r²SCAN can turn an insulating oxide or halide with moments into a metal.", "r²SCAN can give a metal moments that are too large, or that the real one lacks, and can choose the wrong order."], "caution": "Some of these results are doubtful; see the notes after them.", "structure": {"cell": {"a": 6.377, "b": 7.743, "c": 11.015}, "sites": [["Rb", "4e", 0, 0.25, 0.5863], ["Ag", "4a", 0, 0, 0], ["Pd", "4c", 0.25, 0.25, 0.25], ["F", "4e", 0, 0.25, 0.9212], ["F", "16j", 0.2225, 0.0726, 0.3749]], "relaxed_in": "r²SCAN", "starting_structure": "a calculated one, made by putting other elements into a structure from the Materials Project or the Crystallography Open Database and relaxing it with the learned potential PET-OMat"}, "values": {"curie_temperature_K": null, "mean_field_temperature_K": null, "curie_weiss_temperature_K": 16, "model_keeps_the_order": false, "magnon_bandwidth_meV": null, "mean_spins_with_what_they_induce_μB": {"Ag": 1.0}, "chief_couplings": [{"pair": "Ag–Ag", "distance_Å": 3.87, "neighbours": 2, "J_meV": 6.91}, {"pair": "Ag–Ag", "distance_Å": 6.37, "neighbours": 2, "J_meV": 0.8}, {"pair": "Ag–Ag", "distance_Å": 6.37, "neighbours": 4, "J_meV": 0.21}, {"pair": "Ag–Ag", "distance_Å": 7.45, "neighbours": 4, "J_meV": 0.6}, {"pair": "Ag–Ag", "distance_Å": 7.45, "neighbours": 4, "J_meV": -0.23}, {"pair": "Ag–Ag", "distance_Å": 7.45, "neighbours": 4, "J_meV": 0.01}, {"pair": "Ag–Ag", "distance_Å": 7.74, "neighbours": 2, "J_meV": -7.74}, {"pair": "Ag–Ag", "distance_Å": 11.61, "neighbours": 2, "J_meV": 2.02}]}, "ground_state": {"method": "r²SCAN", "program": "dft", "energy_above_hull_meV_per_atom": 55, "magnetic_order": "ferromagnetic"}, "notes_on_the_results": {"notes": ["An oxide or a halide without a gap is often a false metal, whose couplings can be far from the real crystal's.", "In this calculation it is a metal. The moments on Pd (0.22 μB) and F1 (0.16 μB) count as induced, and not as spins. Divalent silver is like divalent copper, for which KCuF₃ came out over four times too warm, and it has hardly been tested here.", "All of one atom's couplings add up to: Ag +4.18 meV. The model fades them out between 7 and 14 Å, and each sum is of the faded ones, though the chief couplings are given whole. Couplings that aren't listed change these sums markedly.", "Cooled in UppASD, the model ends in a spiral or canted state, 7.2 meV per spin below this order. That gain is 77.6% of the cooled state's energy. In that state the Ag–Ag pairs at 3.87 Å that are parallel in this order have a mean cosine of +0.05, and the Ag–Ag pairs at 7.74 Å that are parallel in this order have a mean cosine of −0.98.", "In a classical Monte Carlo (UppASD) the cooled state orders at 30 K, against 72 K in mean field. Since that state isn't the collinear order that was calculated, neither of its temperatures is given as a value. Couplings from small turns may not hold so far from the calculated order, so they suggest only that turning some spins would lower it. Moments this small change their size as they turn, which the model leaves out, so the temperatures may be wrong by a factor of two or more."]}, "run_times": {"this_property": ["r²SCAN single point (16 atoms, 72 k-points, spin-polarised, light settings): 25 s on 4 vCPUs (Intel Xeon).", "r²SCAN single point with exchange couplings (16 atoms, 384 k-points, spin-polarised): 29 min on 16 vCPUs (Intel Xeon).", "UppASD, classical Heisenberg Monte Carlo temperature scan with the model's ground state (2 spins and 96 couplings per cell, supercells of some thousands of spins): 64 s on 16 vCPUs (AMD EPYC).", "Together these used 7.9 vCPU-hours."]}}